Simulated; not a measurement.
{"series": "A free film of a compound in the phase polar orthorhombic (Pca2₁) with (001) faces, 6 layers of cations thick, in a 1×2 cell, at its crystal's own lattice, with 2 × (OH⁻ added on the polarisation's positive face and H⁺ added on its negative one) in the cell, doped with 1 × (1 Be for the host's cation and 1 O vacancy) in the cell", "what_changes": "the compound", "about": "These values are gathered from the members' own records, and the series may have further members that aren't given here. A pair of members is compared in the methods that have both. The methods disagree on it if two put it in opposite orders, each by more than any stated margin, and it's otherwise too close to tell if one is within that margin. Signs are counted likewise. A percentage is null where the mean size is within the margin. Agreement between methods doesn't show that they're right.", "quantities": [{"quantity": "the segregation energy from the middle to the top layer, in eV for each atom of the first-named dopant", "methods_and_checks": ["Single points, in VASP unless another code is named, on r²SCAN+rVV10 structures that the learned potential PET-MAD searched, at 0 K with static nuclei. One-shot HSE06 is HSE06's energy and levels on r²SCAN+rVV10's orbitals, without self-consistency. Each member is in the lowest form that was found to keep its phase and its dopants' depth, and their sites in those needn't be alike. r²SCAN+rVV10's segregation energies, against 4 estimated from annealed surfaces (Y in ZrO2 and Al2O3, Ca in MgO and Mg in Al2O3): 143% off on average (our mark is 50%), and 3 are too large in size; 4 of 4 have the right sign. This missed our marks. Their trends across dopants, and the solution energies, are unchecked. A search with twice the effort, from another seed, found a lower form, by over 0.05 eV a cell, in 3 of 35 of the dopants' depths that keep their phase. The largest gain was 1.05 eV a cell, or 70% of their mean solution energy."], "members": [{"member": "HfO2", "note": "Its record lists doubts. With the dopants in the middle, the bonds of a face's layer change by 0.50 Å, though the film passes our mark, so the values that count from it include that rearrangement. Its top is the polarisation's negative face.", "r²SCAN+rVV10": -1.411, "r²SCAN": -1.268, "PBEsol": -1.22, "LDA": -1.416, "one-shot HSE06": -1.271}, {"member": "ZrO2", "note": "Its record lists doubts. With the dopants in the middle, the bonds of a face's layer change by 0.49 Å, though the film passes our mark, so the values that count from it include that rearrangement. Its top is the polarisation's negative face.", "r²SCAN+rVV10": -1.348, "r²SCAN": -1.225, "PBEsol": -1.209, "LDA": -1.388, "one-shot HSE06": -1.268}, {"member": "Hf0.5Zr0.5O2", "note": "Its record lists doubts. With the dopants in the middle, the bonds of a face's layer change by 0.50 Å, though the film passes our mark, so the values that count from it include that rearrangement. Its top is the polarisation's negative face.", "r²SCAN+rVV10": -1.498, "r²SCAN": -1.354, "PBEsol": -1.35, "LDA": -1.544, "one-shot HSE06": -1.379}], "agreement": {"margin": 0.03, "all methods": {"on_each_member's_sign": {"agree": 3, "disagree": 0}, "on_each_pair's_order": {"agree": 2, "disagree": 0, "too_close_to_tell": 1}}, "r²SCAN against r²SCAN+rVV10": {"on_each_member's_sign": {"agree": 3, "disagree": 0}, "on_each_pair's_order": {"agree": 3, "disagree": 0}, "mean_difference": 0.137, "mean_absolute_difference_as_percent_of_the_mean_size": 9.6, "mean_absolute_difference_in_changes_between_members_as_percent_of_their_mean_size": 14.0}, "PBEsol against r²SCAN+rVV10": {"on_each_member's_sign": {"agree": 3, "disagree": 0}, "on_each_pair's_order": {"agree": 2, "disagree": 0, "too_close_to_tell": 1}, "mean_difference": 0.159, "mean_absolute_difference_as_percent_of_the_mean_size": 11.2, "mean_absolute_difference_in_changes_between_members_as_percent_of_their_mean_size": 34.7}, "LDA against r²SCAN+rVV10": {"on_each_member's_sign": {"agree": 3, "disagree": 0}, "on_each_pair's_order": {"agree": 2, "disagree": 0, "too_close_to_tell": 1}, "mean_difference": -0.0303, "mean_absolute_difference_as_percent_of_the_mean_size": 2.1, "mean_absolute_difference_in_changes_between_members_as_percent_of_their_mean_size": 27.3}, "one-shot HSE06 against r²SCAN+rVV10": {"on_each_member's_sign": {"agree": 3, "disagree": 0}, "on_each_pair's_order": {"agree": 2, "disagree": 0, "too_close_to_tell": 1}, "mean_difference": 0.113, "mean_absolute_difference_as_percent_of_the_mean_size": 8.0, "mean_absolute_difference_in_changes_between_members_as_percent_of_their_mean_size": 40.0}}}, {"quantity": "the segregation energy from the middle to the bottom layer, in eV for each atom of the first-named dopant", "methods_and_checks": ["Single points, in VASP unless another code is named, on r²SCAN+rVV10 structures that the learned potential PET-MAD searched, at 0 K with static nuclei. One-shot HSE06 is HSE06's energy and levels on r²SCAN+rVV10's orbitals, without self-consistency. Each member is in the lowest form that was found to keep its phase and its dopants' depth, and their sites in those needn't be alike. r²SCAN+rVV10's segregation energies, against 4 estimated from annealed surfaces (Y in ZrO2 and Al2O3, Ca in MgO and Mg in Al2O3): 143% off on average (our mark is 50%), and 3 are too large in size; 4 of 4 have the right sign. This missed our marks. Their trends across dopants, and the solution energies, are unchecked. A search with twice the effort, from another seed, found a lower form, by over 0.05 eV a cell, in 3 of 35 of the dopants' depths that keep their phase. The largest gain was 1.05 eV a cell, or 70% of their mean solution energy."], "members": [{"member": "HfO2", "note": "Its record lists doubts. With the dopants in the middle, the bonds of a face's layer change by 0.50 Å, though the film passes our mark, so the values that count from it include that rearrangement. Its top is the polarisation's negative face.", "r²SCAN+rVV10": -0.635, "r²SCAN": -0.431, "PBEsol": -0.394, "LDA": -0.597, "one-shot HSE06": -0.253}, {"member": "ZrO2", "note": "Its record lists doubts. With the dopants in the middle, the bonds of a face's layer change by 0.49 Å, though the film passes our mark, so the values that count from it include that rearrangement. Its top is the polarisation's negative face.", "r²SCAN+rVV10": -0.726, "r²SCAN": -0.542, "PBEsol": -0.479, "LDA": -0.679, "one-shot HSE06": -0.363}, {"member": "Hf0.5Zr0.5O2", "note": "Its record lists doubts. With the dopants in the middle, the bonds of a face's layer change by 0.50 Å, though the film passes our mark, so the values that count from it include that rearrangement. Its top is the polarisation's negative face.", "r²SCAN+rVV10": -0.87, "r²SCAN": -0.667, "PBEsol": -0.631, "LDA": -0.852, "one-shot HSE06": -0.475}], "agreement": {"margin": 0.03, "all methods": {"on_each_member's_sign": {"agree": 3, "disagree": 0}, "on_each_pair's_order": {"agree": 3, "disagree": 0}}, "r²SCAN against r²SCAN+rVV10": {"on_each_member's_sign": {"agree": 3, "disagree": 0}, "on_each_pair's_order": {"agree": 3, "disagree": 0}, "mean_difference": 0.197, "mean_absolute_difference_as_percent_of_the_mean_size": 26.5, "mean_absolute_difference_in_changes_between_members_as_percent_of_their_mean_size": 8.5}, "PBEsol against r²SCAN+rVV10": {"on_each_member's_sign": {"agree": 3, "disagree": 0}, "on_each_pair's_order": {"agree": 3, "disagree": 0}, "mean_difference": 0.242, "mean_absolute_difference_as_percent_of_the_mean_size": 32.6, "mean_absolute_difference_in_changes_between_members_as_percent_of_their_mean_size": 3.4}, "LDA against r²SCAN+rVV10": {"on_each_member's_sign": {"agree": 3, "disagree": 0}, "on_each_pair's_order": {"agree": 3, "disagree": 0}, "mean_difference": 0.0343, "mean_absolute_difference_as_percent_of_the_mean_size": 4.6, "mean_absolute_difference_in_changes_between_members_as_percent_of_their_mean_size": 12.3}, "one-shot HSE06 against r²SCAN+rVV10": {"on_each_member's_sign": {"agree": 3, "disagree": 0}, "on_each_pair's_order": {"agree": 3, "disagree": 0}, "mean_difference": 0.38, "mean_absolute_difference_as_percent_of_the_mean_size": 51.1, "mean_absolute_difference_in_changes_between_members_as_percent_of_their_mean_size": 13.6}}}, {"quantity": "the solution energy in the middle, against the dopants' and the host's own compounds, in eV for each atom of the first-named dopant", "methods_and_checks": ["Single points, in VASP unless another code is named, on r²SCAN+rVV10 structures that the learned potential PET-MAD searched, at 0 K with static nuclei. One-shot HSE06 is HSE06's energy and levels on r²SCAN+rVV10's orbitals, without self-consistency. Each member is in the lowest form that was found to keep its phase and its dopants' depth, and their sites in those needn't be alike. r²SCAN+rVV10's segregation energies, against 4 estimated from annealed surfaces (Y in ZrO2 and Al2O3, Ca in MgO and Mg in Al2O3): 143% off on average (our mark is 50%), and 3 are too large in size; 4 of 4 have the right sign. This missed our marks. Their trends across dopants, and the solution energies, are unchecked. A search with twice the effort, from another seed, found a lower form, by over 0.05 eV a cell, in 3 of 35 of the dopants' depths that keep their phase. The largest gain was 1.05 eV a cell, or 70% of their mean solution energy."], "members": [{"member": "HfO2", "note": "Its record lists doubts. With the dopants in the middle, the bonds of a face's layer change by 0.50 Å, though the film passes our mark, so the values that count from it include that rearrangement. Its top is the polarisation's negative face.", "r²SCAN+rVV10": 1.503, "r²SCAN": 1.223, "PBEsol": 1.228, "LDA": 1.565, "one-shot HSE06": 1.081}, {"member": "ZrO2", "note": "Its record lists doubts. With the dopants in the middle, the bonds of a face's layer change by 0.49 Å, though the film passes our mark, so the values that count from it include that rearrangement. Its top is the polarisation's negative face.", "r²SCAN+rVV10": 1.611, "r²SCAN": 1.35, "PBEsol": 1.338, "LDA": 1.673, "one-shot HSE06": 1.203}, {"member": "Hf0.5Zr0.5O2", "note": "Its record lists doubts. With the dopants in the middle, the bonds of a face's layer change by 0.50 Å, though the film passes our mark, so the values that count from it include that rearrangement. Its top is the polarisation's negative face.", "r²SCAN+rVV10": 1.667, "r²SCAN": 1.394, "PBEsol": 1.399, "LDA": 1.749, "one-shot HSE06": 1.251}], "agreement": {"margin": 0.03, "all methods": {"on_each_member's_sign": {"agree": 3, "disagree": 0}, "on_each_pair's_order": {"agree": 3, "disagree": 0}}, "r²SCAN against r²SCAN+rVV10": {"on_each_member's_sign": {"agree": 3, "disagree": 0}, "on_each_pair's_order": {"agree": 3, "disagree": 0}, "mean_difference": -0.271, "mean_absolute_difference_as_percent_of_the_mean_size": 17.0, "mean_absolute_difference_in_changes_between_members_as_percent_of_their_mean_size": 11.6}, "PBEsol against r²SCAN+rVV10": {"on_each_member's_sign": {"agree": 3, "disagree": 0}, "on_each_pair's_order": {"agree": 3, "disagree": 0}, "mean_difference": -0.272, "mean_absolute_difference_as_percent_of_the_mean_size": 17.1, "mean_absolute_difference_in_changes_between_members_as_percent_of_their_mean_size": 4.3}, "LDA against r²SCAN+rVV10": {"on_each_member's_sign": {"agree": 3, "disagree": 0}, "on_each_pair's_order": {"agree": 3, "disagree": 0}, "mean_difference": 0.0687, "mean_absolute_difference_as_percent_of_the_mean_size": 4.3, "mean_absolute_difference_in_changes_between_members_as_percent_of_their_mean_size": 12.2}, "one-shot HSE06 against r²SCAN+rVV10": {"on_each_member's_sign": {"agree": 3, "disagree": 0}, "on_each_pair's_order": {"agree": 3, "disagree": 0}, "mean_difference": -0.415, "mean_absolute_difference_as_percent_of_the_mean_size": 26.1, "mean_absolute_difference_in_changes_between_members_as_percent_of_their_mean_size": 8.5}}}, {"quantity": "the solution energy in the top layer, against the dopants' and the host's own compounds, in eV for each atom of the first-named dopant", "methods_and_checks": ["Single points, in VASP unless another code is named, on r²SCAN+rVV10 structures that the learned potential PET-MAD searched, at 0 K with static nuclei. One-shot HSE06 is HSE06's energy and levels on r²SCAN+rVV10's orbitals, without self-consistency. Each member is in the lowest form that was found to keep its phase and its dopants' depth, and their sites in those needn't be alike. r²SCAN+rVV10's segregation energies, against 4 estimated from annealed surfaces (Y in ZrO2 and Al2O3, Ca in MgO and Mg in Al2O3): 143% off on average (our mark is 50%), and 3 are too large in size; 4 of 4 have the right sign. This missed our marks. Their trends across dopants, and the solution energies, are unchecked. A search with twice the effort, from another seed, found a lower form, by over 0.05 eV a cell, in 3 of 35 of the dopants' depths that keep their phase. The largest gain was 1.05 eV a cell, or 70% of their mean solution energy."], "members": [{"member": "HfO2", "note": "Its record lists doubts. With the dopants in the middle, the bonds of a face's layer change by 0.50 Å, though the film passes our mark, so the values that count from it include that rearrangement. Its top is the polarisation's negative face.", "r²SCAN+rVV10": 0.092, "r²SCAN": -0.045, "PBEsol": 0.009, "LDA": 0.149, "one-shot HSE06": -0.19}, {"member": "ZrO2", "note": "Its record lists doubts. With the dopants in the middle, the bonds of a face's layer change by 0.49 Å, though the film passes our mark, so the values that count from it include that rearrangement. Its top is the polarisation's negative face.", "r²SCAN+rVV10": 0.262, "r²SCAN": 0.125, "PBEsol": 0.128, "LDA": 0.286, "one-shot HSE06": -0.065}, {"member": "Hf0.5Zr0.5O2", "note": "Its record lists doubts. With the dopants in the middle, the bonds of a face's layer change by 0.50 Å, though the film passes our mark, so the values that count from it include that rearrangement. Its top is the polarisation's negative face.", "r²SCAN+rVV10": 0.169, "r²SCAN": 0.04, "PBEsol": 0.049, "LDA": 0.205, "one-shot HSE06": -0.128}], "agreement": {"margin": 0.03, "all methods": {"on_each_member's_sign": {"agree": 0, "disagree": 3}, "on_each_pair's_order": {"agree": 3, "disagree": 0}}, "r²SCAN against r²SCAN+rVV10": {"on_each_member's_sign": {"agree": 2, "disagree": 1}, "on_each_pair's_order": {"agree": 3, "disagree": 0}, "mean_difference": -0.134, "mean_absolute_difference_as_percent_of_the_mean_size": 77.1, "mean_absolute_difference_in_changes_between_members_as_percent_of_their_mean_size": 4.7}, "PBEsol against r²SCAN+rVV10": {"on_each_member's_sign": {"agree": 2, "disagree": 0, "too_close_to_tell": 1}, "on_each_pair's_order": {"agree": 3, "disagree": 0}, "mean_difference": -0.112, "mean_absolute_difference_as_percent_of_the_mean_size": 64.4, "mean_absolute_difference_in_changes_between_members_as_percent_of_their_mean_size": 30.0}, "LDA against r²SCAN+rVV10": {"on_each_member's_sign": {"agree": 3, "disagree": 0}, "on_each_pair's_order": {"agree": 3, "disagree": 0}, "mean_difference": 0.039, "mean_absolute_difference_as_percent_of_the_mean_size": 22.4, "mean_absolute_difference_in_changes_between_members_as_percent_of_their_mean_size": 19.4}, "one-shot HSE06 against r²SCAN+rVV10": {"on_each_member's_sign": {"agree": 0, "disagree": 3}, "on_each_pair's_order": {"agree": 3, "disagree": 0}, "mean_difference": -0.302, "mean_absolute_difference_as_percent_of_the_mean_size": 173.2, "mean_absolute_difference_in_changes_between_members_as_percent_of_their_mean_size": 26.5}}}, {"quantity": "the change in the top's vacuum level over the bottom's, with the dopants in the top layer, in eV", "methods_and_checks": ["Single points, in VASP unless another code is named, on r²SCAN+rVV10 structures that the learned potential PET-MAD searched, at 0 K with static nuclei. One-shot HSE06 is HSE06's energy and levels on r²SCAN+rVV10's orbitals, without self-consistency. Each member is in the lowest form that was found to keep its phase and its dopants' depth, and their sites in those needn't be alike. It hasn't been checked against measurements. A search with twice the effort, from another seed, found a lower form, by over 0.05 eV a cell, in 3 of 35 of the dopants' depths that keep their phase. The largest gain was 1.05 eV a cell, or 70% of their mean solution energy. With hydrogen on the faces, the levels depend on which of several nearly tied arrangements is lowest. In 33 of our first 94 watered films with several forms, those within 0.1 eV of each other differed by over 0.5 eV in the vacuum's step, and by up to 1.9 eV, or 30% of an ionisation energy. A doped film often has several nearly tied forms, and which is lowest can change the vacuum's step by 1 eV, or as much as its whole size."], "members": [{"member": "HfO2", "note": "Its record lists doubts. With the dopants in the middle, the bonds of a face's layer change by 0.50 Å, though the film passes our mark, so the values that count from it include that rearrangement. Its top is the polarisation's negative face.", "r²SCAN+rVV10": 0.36, "r²SCAN": 0.37, "PBEsol": 0.33, "LDA": 0.33}, {"member": "ZrO2", "note": "Its record lists doubts. With the dopants in the middle, the bonds of a face's layer change by 0.49 Å, though the film passes our mark, so the values that count from it include that rearrangement. Its top is the polarisation's negative face.", "r²SCAN+rVV10": 0.33, "r²SCAN": 0.33, "PBEsol": 0.3, "LDA": 0.3}, {"member": "Hf0.5Zr0.5O2", "note": "Its record lists doubts. With the dopants in the middle, the bonds of a face's layer change by 0.50 Å, though the film passes our mark, so the values that count from it include that rearrangement. Its top is the polarisation's negative face.", "r²SCAN+rVV10": 0.3, "r²SCAN": 0.3, "PBEsol": 0.27, "LDA": 0.27}], "agreement": {"margin": 0.05, "all methods": {"on_each_member's_sign": {"agree": 3, "disagree": 0}, "on_each_pair's_order": {"agree": 1, "disagree": 0, "too_close_to_tell": 2}}, "r²SCAN against r²SCAN+rVV10": {"on_each_member's_sign": {"agree": 3, "disagree": 0}, "on_each_pair's_order": {"agree": 1, "disagree": 0, "too_close_to_tell": 2}, "mean_difference": 0.00333, "mean_absolute_difference_as_percent_of_the_mean_size": 1.0, "mean_absolute_difference_in_changes_between_members_as_percent_of_their_mean_size": null}, "PBEsol against r²SCAN+rVV10": {"on_each_member's_sign": {"agree": 3, "disagree": 0}, "on_each_pair's_order": {"agree": 1, "disagree": 0, "too_close_to_tell": 2}, "mean_difference": -0.03, "mean_absolute_difference_as_percent_of_the_mean_size": 9.1, "mean_absolute_difference_in_changes_between_members_as_percent_of_their_mean_size": null}, "LDA against r²SCAN+rVV10": {"on_each_member's_sign": {"agree": 3, "disagree": 0}, "on_each_pair's_order": {"agree": 1, "disagree": 0, "too_close_to_tell": 2}, "mean_difference": -0.03, "mean_absolute_difference_as_percent_of_the_mean_size": 9.1, "mean_absolute_difference_in_changes_between_members_as_percent_of_their_mean_size": null}}}]}